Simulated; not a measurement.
{"material": "amorphous SiO₂/largely crystalline HfO₂ with an oxide layer of Sm, at 10.9×10¹⁴ cations/cm²", "family": "thinner and thicker dipole layers between amorphous silica and largely crystalline hafnia", "design": {"dopant": "Sm", "codopant": null, "share": 50, "cations": 12}, "added_cations_1e14_per_cm2": {"Sm": 10.88}, "method": "Learned potentials made this structure. NEP89 quenched the two films, and PET-MAD relaxed them, and then, with every mass set to 25 u, melted the middle of the stack at 5000 K, held it at 3200 K for 4.5 ps, cooled it to 1400 K in 9 ps and then to 100 K, and relaxed it. r²SCAN in our DFT code at 500 eV (PAW, Γ point, dipole correction) then relaxed it for up to 12 steps, towards 0.12 eV/Å. Atoms tagged 0 stayed where the potentials put them, and those tagged 2 moved as one body. The undoped stacks' and crystalline oxides' values were calculated beforehand in our DFT code, with the same PAW files. A threshold shift is the vacuum step of a blank, which is the same stack with a layer of HfO₂, less this stack's. The learned potential is poor for open 4f shells, so it melted Y in place of Sm, and only the DFT relaxation tells the two apart. There Sm is trivalent, with its 4f electrons held in the core, so their levels are left out of the gap. The blank's layer has as many cations as this one. What HSE06 adds to the blank is taken from a blank with eight. No cell was tested for whether bonds still join the silica to the hafnia.", "check_against_measurements": "At this dose the method failed its check. With La, Al and Y, mean shifts from the blank were 0.37 V off, where predicting no shift gives 0.29, though the three came out in the measured order. From the stack with no layer, which wasn't the check's zero, they were 0.20 V off. The measured values were interpolated or scaled from other doses, and the other elements and quantities are unchecked at this one. No measured shift was compared for Sm.", "limits": "There is no silicon channel, gate metal or fixed charge, and the layer was put at the interface by hand. The potentials have no explicit long-range electrostatics. PET-MAD's energies favour large dipoles more than r²SCAN's do, so it probably exaggerates differences between layers. The slab's free faces can set its gap. The melt's height is fixed by an assumed volume for each oxide, which the added thickness mostly repeats.", "note": "This is one small glass. Its step scatters from glass to glass by 0.6 to 1.2 V, depending on the layer, so only the mean of many is a prediction. A state's shares are as our DFT code divides it among the atoms, and another division would give other shares.", "caution": "Some of these results are doubtful; see the notes after them.", "zero_of_the_shifts": "The blank only adds HfO₂ to HfO₂, which should shift nothing, yet its vacuum step lies 0.41 ± 0.05 V from that of the stack with no layer, for an unknown cause. So the zero of these shifts is unsure by about that much, and those from the blank were mostly more negative than the measured ones.", "threshold_shift_of_all_cells_V": {"mean": -0.687, "standard_error": 0.083, "cells": 125, "mean_from_the_stack_with_no_layer": -0.275}, "r2SCAN": {"vacuum_step_hafnia_less_silica_eV": 0.049, "slab_gap_eV": 3.782, "highest_filled_state_shares": {"O": 0.95, "Si": 0.0, "Hf": 0.03, "Sm": 0.02}, "lowest_empty_state_shares": {"O": 0.66, "Si": 0.2, "Hf": 0.01, "Sm": 0.13}, "threshold_shift_V": -1.908, "largest_force_left_eV_per_angstrom": 1.515, "dopants": {"Sm": {"effective_coordination_number": 5.39, "oxygen_bond_angstrom": 2.331, "share_of_its_oxygens_on_Si": 0.43, "share_of_its_oxygens_on_Hf": 0.61}}, "Si_O_Si_bridges": 38, "oxygens_on_one_Si": 19, "O_O_bonds": 0}, "structure_from_the_learned_potentials": {"cell_angstrom": [10.5, 10.5, 31.0], "elements": "O Si O O O O Si O O O Si O O Si O O Si Si Si O O Si O O O Si Si O Si O O O Si O O Si Si O O Si O Si O Si O O O O Si Si O O Si O O Si O O Si O O O O O O O Si O O O Si O O O Hf O O O O O Hf O O Hf O O Hf O O O Hf O O O Hf O O O Hf O Hf O O O O O O O O O O O Hf O O Hf Hf Hf O O Hf O O Hf Hf Hf Hf Hf Hf Hf O O O Hf Hf Hf O O O O O O Hf O Sm Sm O Sm O O O O O O O O Sm Sm Sm Sm Sm O O O O O Sm Sm O Sm O O Sm O", "tags": "010010001011001101110100101100110100100110001000000100100001011101101111112212221112112212212112212111222112122222112122222121222111111121111212111111111111111111111111111111", "positions_angstrom": [[7.891, 5.193, 6.53], [9.356, 1.804, 10.798], [6.822, 0.282, 8.26], [1.609, 0.13, 8.21], [4.278, 1.549, 11.896], [0.536, 1.276, 6.089], [8.693, 3.921, 7.194], [8.406, 7.182, 8.231], [8.26, 4.564, 20.626], [0.491, 7.145, 8.123], [8.955, 4.748, 10.296], [7.808, 1.81, 10.117], [2.058, 3.404, 5.58], [9.74, 7.282, 9.17], [9.887, 6.043, 10.247], [4.737, 10.426, 9.854], [4.563, 2.6, 8.468], [2.996, 8.042, 11.759], [2.117, 3.409, 13.849], [2.468, 3.571, 12.208], [5.439, 8.671, 7.963], [8.028, 6.731, 14.015], [3.94, 5.146, 5.441], [1.858, 6.798, 5.85], [6.709, 8.822, 10.279], [4.308, 0.776, 6.14], [3.876, 3.137, 11.569], [7.534, 5.069, 10.993], [6.03, 9.64, 9.113], [7.02, 7.79, 6.057], [10.33, 9.669, 14.083], [0.715, 2.659, 13.999], [7.302, 1.797, 8.526], [9.773, 8.646, 9.959], [4.41, 7.724, 5.695], [0.564, 7.515, 6.527], [1.789, 5.581, 15.977], [9.622, 7.086, 5.899], [4.414, 2.258, 5.391], [3.598, 0.41, 10.905], [8.46, 7.298, 15.474], [1.221, 1.483, 9.012], [6.127, 2.892, 8.566], [3.434, 6.524, 6.177], [0.803, 6.831, 15.757], [3.928, 3.719, 7.514], [5.436, 10.142, 5.782], [4.317, 1.161, 7.731], [8.194, 6.815, 6.651], [3.628, 3.622, 5.925], [8.135, 2.38, 7.242], [3.227, 9.7, 11.919], [0.884, 2.815, 6.509], [3.536, 6.479, 7.787], [10.21, 1.52, 9.478], [1.424, 10.497, 6.588], [8.848, 4.271, 8.755], [2.868, 0.084, 5.852], [5.616, 8.594, 6.346], [9.428, 3.412, 11.181], [0.703, 9.109, 6.27], [5.062, 4.052, 12.174], [3.199, 7.829, 10.08], [2.231, 1.156, 10.301], [10.112, 3.799, 6.421], [3.973, 3.05, 9.92], [4.142, 6.963, 9.155], [1.507, 2.741, 8.025], [5.358, 6.238, 9.752], [9.42, 5.321, 17.949], [7.622, 3.88, 14.768], [4.189, 7.242, 12.502], [5.641, 7.117, 16.432], [8.66, 9.968, 16.092], [10.049, 0.608, 24.079], [8.301, 9.991, 23.793], [3.055, 0.66, 22.005], [6.549, 9.669, 25.604], [8.3, 7.268, 23.6], [8.296, 2.018, 23.593], [10.396, 8.643, 15.818], [9.947, 0.463, 21.976], [8.44, 3.662, 16.14], [4.798, 8.522, 25.182], [6.078, 3.241, 21.037], [8.252, 10.353, 20.043], [1.297, 8.524, 25.185], [1.297, 4.745, 23.795], [3.268, 1.064, 17.176], [4.798, 9.992, 23.79], [8.298, 3.269, 25.179], [6.203, 5.975, 21.953], [8.299, 4.743, 23.793], [10.034, 8.241, 21.047], [8.554, 9.345, 21.686], [3.049, 1.976, 25.549], [3.053, 7.228, 25.557], [0.085, 9.203, 17.765], [6.548, 5.857, 24.084], [6.018, 4.116, 18.241], [10.044, 3.482, 17.409], [2.819, 3.029, 21.075], [4.796, 4.744, 23.794], [6.545, 7.229, 25.552], [6.547, 1.977, 25.547], [3.14, 8.454, 21.306], [3.27, 6.104, 16.519], [4.794, 7.269, 23.598], [9.232, 2.479, 18.956], [4.796, 2.018, 23.593], [10.044, 1.975, 25.552], [1.298, 9.993, 23.792], [3.048, 0.608, 24.078], [1.295, 7.271, 23.603], [10.415, 5.813, 22.037], [1.307, 1.373, 21.257], [8.3, 8.521, 25.183], [4.307, 7.239, 18.011], [3.047, 9.67, 25.605], [1.294, 2.02, 23.595], [4.797, 3.269, 25.179], [10.05, 9.668, 25.608], [10.045, 7.226, 25.561], [1.464, 7.478, 21.477], [10.048, 5.859, 24.087], [6.216, 10.209, 19.746], [1.296, 3.271, 25.181], [6.55, 0.606, 24.077], [3.047, 5.859, 24.086], [6.363, 5.011, 20.101], [6.547, 8.673, 21.224], [1.285, 6.026, 20.023], [2.909, 5.938, 22.043], [4.905, 7.471, 21.514], [1.966, 10.137, 17.854], [1.475, 4.556, 21.415], [6.547, 4.417, 25.607], [6.439, 0.728, 21.849], [1.153, 0.653, 19.457], [0.155, 3.05, 21.257], [1.495, 7.79, 12.157], [10.047, 4.416, 25.609], [4.643, 1.977, 21.458], [3.046, 4.417, 25.609], [9.222, 0.443, 18.061], [9.39, 6.205, 19.9], [7.348, 6.526, 19.079], [3.34, 0.536, 15.026], [4.668, 6.375, 19.789], [9.474, 0.813, 12.013], [6.872, 0.58, 17.979], [1.776, 9.688, 15.863], [10.319, 1.638, 16.572], [5.365, 0.278, 15.595], [2.283, 4.971, 14.467], [5.577, 8.823, 18.465], [6.409, 7.062, 11.505], [6.934, 3.174, 11.891], [7.397, 5.625, 17.126], [5.237, 1.998, 17.523], [9.679, 1.22, 14.488], [6.152, 4.388, 15.237], [8.315, 5.094, 13.906], [2.897, 8.513, 18.343], [8.568, 7.474, 12.683], [7.714, 2.554, 13.837], [6.618, 9.295, 16.414], [8.416, 2.51, 21.11], [3.338, 2.591, 14.511], [4.627, 5.914, 14.626], [4.803, 1.132, 19.614], [1.277, 4.324, 16.833], [10.145, 8.87, 12.057], [6.416, 6.849, 13.762]]}, "structure_after_r2SCAN": {"cell_angstrom": [10.5, 10.5, 31.0], "elements": "O Si O O O O Si O O O Si O O Si O O Si Si Si O O Si O O O Si Si O Si O O O Si O O Si Si O O Si O Si O Si O O O O Si Si O O Si O O Si O O Si O O O O O O O Si O O O Si O O O Hf O O O O O Hf O O Hf O O Hf O O O Hf O O O Hf O O O Hf O Hf O O O O O O O O O O O Hf O O Hf Hf Hf O O Hf O O Hf Hf Hf Hf Hf Hf Hf O O O Hf Hf Hf O O O O O O Hf O Sm Sm O Sm O O O O O O O O Sm Sm Sm Sm Sm O O O O O Sm Sm O Sm O O Sm O", "tags": "010010001011001101110100101100110100100110001000000100100001011101101111112212221112112212212112212111222112122222112122222121222111111121111212111111111111111111111111111111", "positions_angstrom": [[7.891, 5.193, 6.53], [9.407, 1.821, 10.788], [6.822, 0.282, 8.26], [1.609, 0.13, 8.21], [4.257, 1.713, 11.891], [0.536, 1.276, 6.089], [8.693, 3.921, 7.194], [8.406, 7.182, 8.231], [8.01, 4.747, 20.564], [0.491, 7.145, 8.123], [8.974, 4.681, 10.318], [7.852, 1.835, 10.088], [2.058, 3.404, 5.58], [9.74, 7.282, 9.17], [9.792, 6.066, 10.275], [4.83, 10.561, 9.896], [4.563, 2.6, 8.468], [3.114, 8.118, 11.68], [2.165, 3.602, 13.811], [2.345, 3.698, 12.131], [5.439, 8.671, 7.963], [8.056, 6.783, 14.072], [3.94, 5.146, 5.441], [1.858, 6.798, 5.85], [6.705, 8.808, 10.257], [4.308, 0.776, 6.14], [3.759, 3.297, 11.502], [7.551, 4.828, 11.065], [6.03, 9.64, 9.113], [7.02, 7.79, 6.057], [10.199, 9.691, 14.065], [1.179, 2.318, 14.106], [7.302, 1.797, 8.526], [9.778, 8.686, 9.872], [4.41, 7.724, 5.695], [0.564, 7.515, 6.527], [1.61, 5.709, 15.901], [9.622, 7.086, 5.899], [4.414, 2.258, 5.391], [3.634, 0.496, 10.909], [8.332, 7.647, 15.42], [1.221, 1.483, 9.012], [6.127, 2.892, 8.566], [3.434, 6.524, 6.177], [0.62, 6.956, 15.745], [3.928, 3.719, 7.514], [5.436, 10.142, 5.782], [4.317, 1.161, 7.731], [8.194, 6.815, 6.651], [3.628, 3.622, 5.925], [8.135, 2.38, 7.242], [3.291, 9.782, 11.91], [0.884, 2.815, 6.509], [3.536, 6.479, 7.787], [10.214, 1.436, 9.461], [1.424, 10.497, 6.588], [8.848, 4.271, 8.755], [2.868, 0.084, 5.852], [5.616, 8.594, 6.346], [9.674, 3.405, 11.083], [0.703, 9.109, 6.27], [4.936, 4.257, 12.051], [3.441, 7.967, 10.014], [2.254, 1.192, 10.295], [10.112, 3.799, 6.421], [3.925, 3.091, 9.881], [4.274, 7.001, 9.074], [1.507, 2.741, 8.025], [5.456, 6.169, 9.586], [9.286, 5.34, 17.797], [7.72, 3.87, 14.779], [4.257, 7.29, 12.456], [5.456, 7.234, 16.287], [8.619, 10.234, 16.074], [9.835, 0.774, 24.05], [8.088, 10.158, 23.763], [2.84, 0.824, 21.98], [6.336, 9.836, 25.574], [8.086, 7.434, 23.57], [8.083, 2.185, 23.563], [10.289, 8.77, 15.827], [9.744, 0.61, 21.958], [8.519, 3.23, 16.035], [4.584, 8.688, 25.152], [5.781, 3.432, 20.899], [8.003, 10.501, 20.1], [1.084, 8.69, 25.155], [1.084, 4.912, 23.765], [3.104, 1.357, 17.085], [4.584, 10.159, 23.76], [8.084, 3.436, 25.149], [5.969, 6.127, 21.901], [8.085, 4.909, 23.763], [9.825, 8.418, 21.029], [8.321, 9.462, 21.708], [2.836, 2.143, 25.519], [2.839, 7.394, 25.528], [0.016, 9.255, 17.756], [6.335, 6.023, 24.054], [5.827, 4.374, 18.135], [10.003, 3.507, 17.399], [2.611, 3.168, 21.032], [4.582, 4.911, 23.764], [6.331, 7.395, 25.522], [6.334, 2.144, 25.517], [2.904, 8.622, 21.254], [3.103, 6.194, 16.404], [4.581, 7.436, 23.568], [9.094, 2.64, 18.927], [4.582, 2.185, 23.563], [9.831, 2.142, 25.522], [1.084, 10.16, 23.762], [2.834, 0.774, 24.048], [1.081, 7.438, 23.573], [10.236, 5.984, 22.0], [1.098, 1.538, 21.249], [8.086, 8.688, 25.154], [4.132, 7.419, 17.882], [2.833, 9.836, 25.575], [1.081, 2.187, 23.565], [4.583, 3.436, 25.149], [9.836, 9.834, 25.578], [9.832, 7.392, 25.531], [1.243, 7.634, 21.453], [9.834, 6.026, 24.057], [5.999, 10.306, 19.678], [1.083, 3.438, 25.151], [6.336, 0.772, 24.047], [2.833, 6.026, 24.056], [6.153, 5.218, 20.028], [6.297, 8.821, 21.204], [1.143, 6.165, 19.987], [2.734, 6.115, 22.013], [4.644, 7.609, 21.48], [1.8, 10.411, 17.749], [1.298, 4.703, 21.398], [6.334, 4.584, 25.577], [6.216, 0.923, 21.846], [0.997, 0.758, 19.468], [-0.036, 3.23, 21.224], [1.61, 7.787, 11.988], [9.834, 4.583, 25.579], [4.44, 2.099, 21.408], [2.832, 4.584, 25.579], [9.124, 0.514, 18.181], [9.251, 6.349, 19.792], [7.176, 6.724, 18.965], [3.11, 0.969, 14.923], [4.473, 6.597, 19.698], [9.468, 0.856, 12.019], [6.735, 0.687, 17.957], [1.617, 9.93, 15.763], [10.623, 1.598, 16.774], [5.233, 0.59, 15.486], [1.9, 5.158, 14.314], [5.458, 8.94, 18.342], [6.45, 6.927, 11.484], [6.642, 2.903, 11.856], [7.257, 5.786, 16.997], [5.17, 2.223, 17.41], [9.654, 1.28, 14.634], [6.222, 4.27, 15.222], [8.551, 5.229, 14.384], [2.807, 8.786, 18.137], [8.592, 7.402, 12.682], [7.829, 2.72, 13.644], [6.481, 9.485, 16.287], [8.148, 2.632, 21.104], [3.653, 3.265, 14.458], [4.524, 5.747, 14.537], [4.613, 1.236, 19.572], [1.168, 4.424, 16.746], [10.192, 8.878, 12.029], [6.466, 6.626, 13.758]]}, "notes_on_the_results": {"known_limit": "Where our DFT code holds a lanthanide's 4f shell in the core, it uses pslibrary's PAW files with an added f projector. That projector was set by agreement with VASP, so a repeat in VASP isn't wholly independent. "}, "run_times": ["melt and quench of 2 cells with the learned potential PET-MAD, 64 runs (174 atoms): 2,109 to 6,602 s each on 4 vCPUs (AMD EPYC, Intel Xeon).", "r²SCAN relaxation in our DFT code, 126 runs (174 atoms): 210 to 1,578 s each on 16 vCPUs (AMD EPYC, Intel Xeon).", "HSE06 single point in our DFT code, 4 runs (174 atoms): 785 to 1,140 s each on 16 vCPUs (AMD EPYC, Intel Xeon)."]}